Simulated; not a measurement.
{"material": "Fm-3m ZrB₁₂(100) on P6/mmm YGa₂(10-11)", "family": "joints between two conductors", "design": {"substrate": "YGa2", "film": "ZrB12", "fit": 1}, "method": "One abrupt interface between two stoichiometric slabs in vacuum, at 0 K, with the film strained to the substrate. Each crystal was relaxed beforehand in r²SCAN+rVV10 in VASP. The learned potential PET-MAD ranked its faces and endings, and with D3 chose the arrangement, and but for a ferromagnet set the film's thinning and inner displacements and each slab's far face, which DFT holds as they are. r²SCAN+rVV10 in our DFT code (PAW, 480 eV, dipole correction) relaxed up to 6 Å on each side of the interface, and the same atoms of each slab alone, for up to three pairs of endings. The values are those of the pair with the highest work of separation less what its two cuts cost in the potential.", "check_against_measurements": {"summary": "The works were compared with published values for 30 pairs. The 6 pairs of solid elements, whose values rest on estimated surface energies, were 0.27 J/m² off (root mean square), but the 24 of a metal on a carbide, nitride or boride, mostly measured as liquid drops and then raised by 28% (the median by which the solid metals' calculated surface energies exceed their liquids' measured surface tensions), were 1.3 J/m² too high on average, and their differences hardly beat predicting none (1.15 against 1.26 J/m²). The work functions of 41 faces, nearly all of elements, were 0.31 eV off, and 0.11 eV too low on average. Works between other compounds, and the distance, are unchecked. About a fifth of the library was added after this comparison: most of its magnets, ordered alloys and semimetals, every crystal of over 24 atoms, and those with Pr, Nd or a noble gas.", "properties": {"work of separation": {"bar": "missed, with an error in a change of 1.18 J/m², against a bar of 0.45 and 1.44 for predicting no change", "least_change_taken_as_resolved": "1.45 J/m²"}, "contact potential": {"bar": "missed, with an error in a change of 0.41 eV, against a bar of 0.30 and 0.82 for predicting no change", "least_change_taken_as_resolved": "0.45 eV"}}}, "known_limit": "Where a line on other endings gives only their values, their warnings weren't printed. Such an ending may have a field, charge in its bands, next to no gap or rearranged atoms, as about half of those in a test of junctions did.", "warnings": ["Nothing tests whether the two crystals would react, or whether this interface could be grown. Other faces, endings or oxygen contents can give very different values."], "caution": "Some of these results are doubtful; see the notes after them.", "substrate": {"formula": "YGa2", "space_group": "P6/mmm", "lattice_lengths_A": [4.164, 4.164, 4.111], "face": "(10-11)", "cells_in_the_ending": 1, "outer_planes_before_relaxing": "Ga, Y at 0.5 Å, Ga at 0.9 Å, Ga at 2.7 Å", "bare_work_function_eV": 4.16}, "film": {"formula": "ZrB12", "space_group": "Fm-3m", "lattice_lengths_A": [7.388, 7.388, 7.388], "face": "(100)", "cells_in_the_ending": 1, "outer_planes_before_relaxing": "B₄, B₄ at 1.2 Å, ZrB₄ at 2.4 Å", "bare_work_function_eV": 5.05}, "fit": "4 cells of ZrB₁₂(100) on 5 of YGa₂(10-11), with [01-1] along [10-1-2], in 113.8 Å² and 231 atoms; the film is strained by +4.7% and −0.4% in the plane and −0.9% along its normal", "values": {"work_of_separation_J_per_m2": 2.64, "shortest_distance_across_A": 2.02, "contact_potential_eV": 0.88}, "standard_errors": {}, "definitions": {"work_of_separation_J_per_m2": "The energy to part the interface into two relaxed slabs, with the film still strained.", "shortest_distance_across_A": "The shortest distance between an atom of the substrate and one of the film.", "contact_potential_eV": "The film's work function less the substrate's, on the bare faces that join."}, "search": ["the learned potential PET-MAD, with D3's dispersion, relaxed 32 placings of 2 pairs of endings, and has a work of separation of 2.76 J/m² for this one", "YGa₂ ends, before relaxing and in one cell of its face, in Ga, Y at 0.5 Å, Ga at 0.9 Å, Ga at 2.7 Å", "ZrB₁₂ ends, before relaxing and in one cell of its face, in B₄, B₄ at 1.2 Å, ZrB₄ at 2.4 Å"], "other_endings": ["in the same DFT with ZrB₁₂ ending in ZrB₄, B₄ at 1.3 Å, B₄ at 2.4 Å, which ranks 0.40 J/m² behind: contact potential −0.22 eV and work of separation 2.16 J/m²"], "bonding": "shortest distance across 2.02 Å (B–Ga, the film's atom first); contacts within 1.17 times their covalent radii and 0.7 Å of both atoms' shortest: B–Ga 13.2 per nm² at 2.02–2.37 Å, B–Y 21.1 per nm² at 2.51–3.17 Å", "structure": {"cell_A": [[0.0, 10.936, 0.0], [-10.41, 5.468, 0.0], [0.0, 0.0, 35.84]], "symbols": "Ga Y Ga Ga Y Ga Ga Y Ga Ga Y Ga Ga Y Ga Ga Y Ga Ga Y Ga Ga Y Ga Ga Y Ga Ga Y Ga Ga Y Ga Ga Y Ga Ga Y Ga Ga Y Ga Ga Y Ga Ga Y Ga Ga Y Ga Ga Y Ga Ga Y Ga Ga Y Ga Ga Y Ga Ga Y Ga Ga Y Ga Ga Y Ga Ga Y Ga Zr B B B B B B B B B B B B Zr B B B B B B B B B B B B Zr B B B B B B B B B B B B Zr B B B B B B B B B B B B Zr B B B B B B B B B B B B Zr B B B B B B B B B B B B Zr B B B B B B B B B B B B Zr B B B B B B B B B B B B Zr B B B B B B B B B B B B Zr B B B B B B B B B B B B Zr B B B B B B B B B B B B Zr B B B B B B B B B B B B", "substrate_atoms": 75, "positions_from_the_learned_potential_A": [[-6.26, 3.34, 6.55], [-4.17, 12.26, 6.95], [-4.17, 4.48, 7.2], [-6.25, 11.53, 9.13], [-6.25, 3.81, 9.63], [-4.17, 12.38, 10.06], [-4.16, 3.05, 11.85], [-6.25, 11.65, 12.3], [-6.25, 3.84, 12.75], [-6.2, 5.48, 14.57], [-4.08, 3.06, 15.05], [-6.26, 11.72, 15.33], [-6.29, 13.45, 17.02], [-8.32, 11.35, 17.99], [-4.24, 3.3, 18.07], [-4.17, 8.81, 6.55], [-2.09, 6.79, 6.95], [-2.09, 9.95, 7.2], [-4.17, 6.06, 9.13], [-4.16, 9.28, 9.63], [-2.09, 6.91, 10.06], [-2.08, 8.52, 11.85], [-4.16, 6.18, 12.3], [-4.16, 9.31, 12.75], [-4.17, 10.96, 14.48], [-2.1, 8.49, 14.83], [-4.13, 6.36, 15.59], [-3.79, 8.13, 17.5], [-6.26, 5.6, 17.92], [-2.02, 9.93, 17.4], [-2.09, 3.34, 6.55], [-0.01, 1.32, 6.95], [-0.01, 4.48, 7.2], [-2.09, 11.53, 9.13], [-2.08, 3.81, 9.63], [-0.0, 1.44, 10.06], [-0.0, 3.05, 11.85], [-2.08, 11.65, 12.3], [-2.08, 3.84, 12.75], [-2.11, 5.4, 14.61], [-0.11, 3.06, 15.06], [-2.06, 11.59, 15.48], [-2.04, 2.15, 17.39], [-4.59, 11.21, 17.95], [-10.32, 8.95, 18.2], [-0.01, 8.81, 6.55], [-8.34, 12.26, 6.95], [-8.34, 4.48, 7.2], [-0.0, 6.06, 9.13], [-0.0, 9.28, 9.63], [-8.33, 12.38, 10.06], [-8.33, 13.99, 11.85], [-10.41, 11.65, 12.3], [-10.41, 14.78, 12.75], [-10.36, 5.56, 14.42], [-8.34, 13.95, 14.88], [-0.05, 6.37, 15.43], [-0.34, 8.06, 17.3], [-2.08, 5.61, 17.87], [-8.49, 14.32, 17.67], [-8.34, 8.81, 6.55], [-6.26, 6.79, 6.95], [-6.26, 9.95, 7.2], [-8.33, 6.06, 9.13], [-8.33, 9.28, 9.63], [-6.25, 6.91, 10.06], [-6.25, 8.52, 11.85], [-8.33, 6.18, 12.3], [-8.33, 9.31, 12.75], [-8.39, 10.8, 14.66], [-6.19, 8.55, 14.95], [-8.32, 6.09, 15.57], [-8.31, 8.09, 16.98], [-9.92, 5.79, 18.27], [-6.13, 8.77, 17.82], [-2.06, 2.91, 28.87], [-2.65, 11.32, 29.06], [-1.02, 0.64, 29.29], [-9.95, 9.04, 29.0], [-10.13, 7.38, 29.26], [-0.3, 1.16, 27.82], [-3.68, 4.71, 28.19], [-0.38, 4.82, 28.12], [-3.76, 12.16, 28.05], [-1.16, 2.08, 26.67], [-2.95, 3.92, 26.83], [-1.17, 3.94, 26.82], [-2.95, 2.07, 26.76], [-9.87, 5.61, 25.65], [-0.29, 3.1, 25.52], [-3.83, 3.07, 25.55], [-2.11, 1.14, 25.52], [-2.09, 4.87, 25.56], [-2.96, 3.96, 24.29], [-1.19, 2.12, 24.3], [-2.96, 2.12, 24.3], [-1.19, 3.96, 24.3], [-3.73, 4.82, 23.03], [-0.38, 1.21, 23.13], [-3.77, 12.16, 23.05], [-0.39, 4.85, 22.99], [-1.97, 2.82, 22.03], [-2.95, 11.09, 21.86], [-1.27, 11.19, 21.88], [-9.78, 9.38, 21.85], [-9.9, 7.62, 21.89], [-0.33, 1.11, 20.6], [-3.95, 5.12, 20.57], [-0.56, 4.77, 20.88], [-3.67, 12.23, 20.73], [-1.1, 2.07, 19.42], [-3.11, 4.08, 19.62], [-1.48, 3.75, 19.74], [-2.78, 2.39, 19.67], [-2.06, 8.37, 28.87], [-2.65, 5.85, 29.06], [-1.02, 6.1, 29.29], [-9.95, 14.51, 29.0], [-10.13, 12.85, 29.26], [-0.3, 6.63, 27.82], [-3.68, 10.18, 28.19], [-0.38, 10.28, 28.12], [-3.76, 6.69, 28.05], [-1.16, 7.55, 26.67], [-2.95, 9.39, 26.83], [-1.17, 9.41, 26.82], [-2.95, 7.54, 26.76], [-9.87, 11.08, 25.65], [-0.29, 8.57, 25.52], [-3.83, 8.53, 25.55], [-2.11, 6.61, 25.52], [-2.09, 10.34, 25.56], [-2.96, 9.42, 24.29], [-1.19, 7.59, 24.3], [-2.96, 7.59, 24.3], [-1.19, 9.43, 24.3], [-3.84, 10.34, 23.16], [-0.31, 6.68, 23.19], [-3.83, 6.66, 23.18], [-0.36, 10.32, 23.14], [-2.08, 8.54, 22.09], [-2.89, 5.94, 21.89], [-1.2, 6.04, 21.87], [-9.95, 14.81, 21.88], [-10.02, 13.04, 21.83], [-0.14, 6.46, 20.37], [-4.01, 10.49, 20.42], [-0.46, 10.2, 20.63], [-3.63, 6.87, 20.62], [-1.0, 7.46, 19.26], [-3.08, 9.52, 19.28], [-1.38, 9.14, 19.54], [-2.68, 7.81, 19.48], [-7.26, 8.37, 28.87], [-7.85, 5.85, 29.06], [-6.23, 6.1, 29.29], [-4.74, 9.04, 29.0], [-4.93, 7.38, 29.26], [-5.5, 6.63, 27.82], [-8.89, 10.18, 28.19], [-5.58, 10.28, 28.12], [-8.97, 6.69, 28.05], [-6.37, 7.55, 26.67], [-8.15, 9.39, 26.83], [-6.37, 9.41, 26.82], [-8.16, 7.54, 26.76], [-4.67, 5.61, 25.65], [-5.5, 8.57, 25.52], [-9.04, 8.53, 25.55], [-7.32, 6.61, 25.52], [-7.29, 10.34, 25.56], [-8.16, 9.42, 24.29], [-6.4, 7.59, 24.3], [-8.16, 7.59, 24.3], [-6.4, 9.43, 24.3], [-8.96, 10.34, 23.09], [-5.57, 6.71, 23.1], [-9.03, 6.67, 23.15], [-5.62, 10.28, 22.99], [-7.33, 8.27, 22.05], [-8.12, 5.77, 21.92], [-6.44, 5.8, 21.89], [-4.55, 9.39, 21.86], [-4.62, 7.63, 21.86], [-5.38, 6.49, 20.49], [-9.23, 10.59, 20.49], [-5.75, 10.18, 20.84], [-8.96, 6.72, 20.71], [-6.37, 7.52, 19.59], [-8.47, 9.39, 19.56], [-6.8, 9.18, 19.77], [-8.04, 7.73, 19.65], [-7.26, 13.84, 28.87], [-7.85, 11.32, 29.06], [-6.23, 11.57, 29.29], [-4.74, 3.57, 29.0], [-4.93, 12.85, 29.26], [-5.5, 12.1, 27.82], [-8.89, 4.71, 28.19], [-5.58, 4.82, 28.12], [-8.97, 12.16, 28.05], [-6.37, 13.02, 26.67], [-8.15, 14.86, 26.83], [-6.37, 3.94, 26.82], [-8.16, 13.01, 26.76], [-4.67, 11.08, 25.65], [-5.5, 3.1, 25.52], [-9.04, 14.0, 25.55], [-7.32, 12.08, 25.52], [-7.29, 4.87, 25.56], [-8.16, 14.89, 24.29], [-6.4, 13.05, 24.3], [-8.16, 13.06, 24.3], [-6.4, 3.96, 24.3], [-9.01, 4.82, 23.12], [-5.51, 12.11, 23.2], [-9.0, 12.18, 23.11], [-5.53, 4.88, 23.13], [-7.39, 14.18, 22.03], [-8.08, 11.32, 21.88], [-6.4, 11.46, 21.85], [-4.7, 3.87, 21.87], [-4.84, 13.02, 21.83], [-5.35, 11.89, 20.4], [-9.07, 4.92, 20.64], [-5.67, 4.73, 20.71], [-8.85, 12.32, 20.66], [-6.21, 12.87, 19.22], [-8.12, 15.06, 19.51], [-6.52, 3.62, 19.69], [-7.82, 13.34, 19.65]], "relaxed_positions_A": [[-6.26, 3.34, 6.55], [-4.17, 12.26, 6.95], [-4.17, 4.48, 7.2], [-6.25, 11.53, 9.13], [-6.25, 3.81, 9.63], [-4.17, 12.38, 10.06], [-4.16, 3.05, 11.85], [-6.25, 11.65, 12.3], [-6.25, 3.84, 12.75], [-6.19, 5.47, 14.57], [-4.07, 3.05, 15.01], [-6.24, 11.67, 15.42], [-6.25, 13.46, 17.06], [-8.25, 11.25, 17.91], [-4.15, 3.43, 17.92], [-4.17, 8.81, 6.55], [-2.09, 6.79, 6.95], [-2.09, 9.95, 7.2], [-4.17, 6.06, 9.13], [-4.16, 9.28, 9.63], [-2.09, 6.91, 10.06], [-2.08, 8.52, 11.85], [-4.16, 6.18, 12.3], [-4.16, 9.31, 12.75], [-4.17, 10.97, 14.48], [-2.08, 8.47, 14.83], [-4.13, 6.29, 15.6], [-3.86, 8.05, 17.5], [-6.28, 5.58, 17.9], [-2.04, 9.78, 17.39], [-2.09, 3.34, 6.55], [-0.01, 1.32, 6.95], [-0.01, 4.48, 7.2], [-2.09, 11.53, 9.13], [-2.08, 3.81, 9.63], [-0.0, 1.44, 10.06], [0.0, 3.05, 11.85], [-2.08, 11.65, 12.3], [-2.08, 3.84, 12.75], [-2.09, 5.43, 14.56], [-0.04, 3.08, 15.07], [-2.06, 11.55, 15.52], [-2.0, 2.26, 17.3], [-4.43, 11.29, 17.93], [-10.3, 8.98, 18.18], [-0.01, 8.81, 6.55], [-8.34, 12.26, 6.95], [-8.34, 4.48, 7.2], [-0.0, 6.06, 9.13], [-0.0, 9.28, 9.63], [-8.33, 12.38, 10.06], [-8.33, 13.99, 11.85], [-10.41, 11.65, 12.3], [-10.41, 14.78, 12.75], [-10.37, 5.55, 14.44], [-8.33, 13.96, 14.91], [-0.03, 6.28, 15.45], [-0.3, 7.97, 17.29], [-2.03, 5.61, 17.78], [-8.48, 14.29, 17.67], [-8.34, 8.81, 6.55], [-6.26, 6.79, 6.95], [-6.26, 9.95, 7.2], [-8.33, 6.06, 9.13], [-8.33, 9.28, 9.63], [-6.25, 6.91, 10.06], [-6.25, 8.52, 11.85], [-8.33, 6.18, 12.3], [-8.33, 9.31, 12.75], [-8.35, 10.89, 14.58], [-6.21, 8.54, 14.97], [-8.32, 6.09, 15.56], [-8.29, 7.99, 17.08], [-10.04, 5.72, 18.17], [-6.12, 8.9, 17.79], [-2.1, 2.91, 28.87], [-2.69, 11.32, 29.06], [-1.06, 0.64, 29.29], [-9.99, 9.05, 29.0], [-10.17, 7.39, 29.26], [-0.34, 1.17, 27.82], [-3.72, 4.72, 28.19], [-0.42, 4.82, 28.12], [-3.81, 12.16, 28.05], [-1.2, 2.09, 26.67], [-2.99, 3.92, 26.83], [-1.21, 3.94, 26.82], [-3.0, 2.08, 26.76], [-9.91, 5.61, 25.65], [-0.33, 3.1, 25.52], [-3.87, 3.07, 25.55], [-2.15, 1.14, 25.52], [-2.13, 4.87, 25.56], [-3.0, 3.96, 24.29], [-1.23, 2.12, 24.3], [-3.0, 2.12, 24.3], [-1.23, 3.96, 24.3], [-3.77, 4.82, 23.04], [-0.42, 1.21, 23.13], [-3.86, 12.13, 23.12], [-0.43, 4.84, 23.0], [-2.06, 2.76, 21.98], [-2.98, 11.19, 21.86], [-1.31, 11.21, 21.89], [-9.82, 9.37, 21.86], [-9.94, 7.61, 21.89], [-0.33, 1.08, 20.58], [-3.97, 5.1, 20.6], [-0.6, 4.75, 20.92], [-3.72, 12.23, 20.65], [-1.11, 2.07, 19.41], [-3.12, 4.12, 19.59], [-1.5, 3.76, 19.75], [-2.82, 2.41, 19.59], [-2.1, 8.38, 28.87], [-2.69, 5.86, 29.06], [-1.06, 6.11, 29.29], [-9.99, 14.51, 29.0], [-10.17, 12.85, 29.26], [-0.34, 6.63, 27.82], [-3.72, 10.19, 28.19], [-0.42, 10.29, 28.12], [-3.81, 6.69, 28.05], [-1.2, 7.55, 26.67], [-2.99, 9.39, 26.83], [-1.21, 9.41, 26.82], [-3.0, 7.55, 26.76], [-9.91, 11.08, 25.65], [-0.33, 8.57, 25.52], [-3.87, 8.54, 25.55], [-2.15, 6.61, 25.52], [-2.13, 10.34, 25.56], [-3.0, 9.43, 24.29], [-1.23, 7.59, 24.3], [-3.0, 7.59, 24.3], [-1.23, 9.43, 24.3], [-3.85, 10.3, 23.11], [-0.37, 6.68, 23.2], [-3.88, 6.68, 23.18], [-0.41, 10.31, 23.13], [-2.2, 8.65, 22.04], [-2.92, 5.91, 21.91], [-1.24, 6.02, 21.9], [-9.98, 14.78, 21.88], [-10.05, 13.01, 21.84], [-0.2, 6.44, 20.4], [-4.04, 10.46, 20.46], [-0.52, 10.17, 20.67], [-3.69, 6.86, 20.68], [-1.03, 7.43, 19.28], [-3.12, 9.47, 19.32], [-1.41, 9.1, 19.57], [-2.72, 7.78, 19.52], [-7.3, 8.38, 28.87], [-7.9, 5.86, 29.06], [-6.27, 6.11, 29.29], [-4.78, 9.05, 29.0], [-4.97, 7.39, 29.26], [-5.55, 6.63, 27.82], [-8.93, 10.19, 28.19], [-5.63, 10.29, 28.12], [-9.01, 6.69, 28.05], [-6.41, 7.55, 26.67], [-8.19, 9.39, 26.83], [-6.41, 9.41, 26.82], [-8.2, 7.55, 26.76], [-4.71, 5.61, 25.65], [-5.54, 8.57, 25.52], [-9.08, 8.54, 25.55], [-7.36, 6.61, 25.52], [-7.33, 10.34, 25.56], [-8.21, 9.43, 24.29], [-6.44, 7.59, 24.3], [-8.21, 7.59, 24.3], [-6.44, 9.43, 24.3], [-9.01, 10.32, 23.09], [-5.61, 6.7, 23.13], [-9.07, 6.67, 23.15], [-5.65, 10.31, 23.03], [-7.32, 8.27, 22.02], [-8.16, 5.76, 21.92], [-6.48, 5.79, 21.9], [-4.69, 9.34, 21.87], [-4.74, 7.61, 21.87], [-5.42, 6.49, 20.49], [-9.29, 10.56, 20.51], [-5.82, 10.17, 20.82], [-8.98, 6.73, 20.72], [-6.37, 7.54, 19.53], [-8.52, 9.38, 19.56], [-6.84, 9.2, 19.74], [-8.05, 7.72, 19.64], [-7.3, 13.85, 28.87], [-7.9, 11.32, 29.06], [-6.27, 11.58, 29.29], [-4.78, 3.58, 29.0], [-4.97, 12.85, 29.26], [-5.55, 12.1, 27.82], [-8.93, 4.72, 28.19], [-5.63, 4.82, 28.12], [-9.01, 12.16, 28.05], [-6.41, 13.02, 26.67], [-8.19, 14.86, 26.83], [-6.41, 3.94, 26.82], [-8.2, 13.02, 26.76], [-4.71, 11.08, 25.65], [-5.54, 3.1, 25.52], [-9.08, 14.01, 25.55], [-7.36, 12.08, 25.52], [-7.33, 4.87, 25.56], [-8.21, 14.9, 24.29], [-6.44, 13.06, 24.3], [-8.21, 13.06, 24.3], [-6.44, 3.96, 24.3], [-9.06, 4.81, 23.11], [-5.61, 12.16, 23.14], [-9.06, 12.16, 23.15], [-5.57, 4.86, 23.13], [-7.42, 14.18, 22.03], [-8.16, 11.32, 21.88], [-6.48, 11.41, 21.86], [-4.71, 3.87, 21.87], [-4.8, 13.03, 21.83], [-5.41, 11.89, 20.4], [-9.14, 4.93, 20.64], [-5.71, 4.73, 20.72], [-8.9, 12.28, 20.65], [-6.27, 12.85, 19.22], [-8.18, 15.06, 19.52], [-6.58, 3.62, 19.7], [-7.88, 13.32, 19.64]], "largest_force_eV_per_A": 0.044}, "notes_on_the_results": {"warnings": ["The interface has rearranged, moving an atom of Ga in YGa₂ by 1.4 Å. The work includes that, and another search could end elsewhere."]}, "run_times": ["structure search with the learned potential PET-MAD and D3 (231 atoms): 634 s on 16 vCPUs (AMD EPYC).", "r²SCAN+rVV10 relaxation of a slab in our DFT code, 5 runs (75 to 231 atoms): 79 to 946 s each on 16 vCPUs (AMD EPYC).", "r²SCAN+rVV10 single point of a slab in our DFT code, 2 runs (231 atoms): 176 to 380 s each on 60 vCPUs (AMD EPYC, Intel Xeon).", "r²SCAN+rVV10 single point of a slab in our DFT code, 3 runs (75 to 156 atoms): 76 to 120 s each on 16 vCPUs (AMD EPYC)."]}